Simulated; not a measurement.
{"material": "amorphous SiO₂/largely crystalline HfO₂ with an oxide layer of 75% Zr and 25% Al", "family": "dipole layers between amorphous silica and largely crystalline hafnia", "design": {"dopant": "Zr", "codopant": "Al", "share": 25}, "added_cations_1e14_per_cm2": {"Al": 1.81, "Zr": 5.44}, "method": "Learned potentials made this structure. NEP89 quenched the two films, and PET-MAD relaxed them, and then, with every mass set to 25 u, melted the middle of the stack at 5000 K, held it at 3200 K for 4.5 ps, cooled it to 1400 K in 9 ps and then to 100 K, and relaxed it. r²SCAN at 500 eV (PAW, Γ point, dipole correction) then relaxed it for up to 12 steps, towards 0.12 eV/Å. Atoms tagged 0 stayed where the potentials put them, and those tagged 2 moved as one body. The undoped stacks' and crystalline oxides' values were calculated beforehand in the DFT code, with the same PAW files. A threshold shift is the vacuum step of a blank, which is the same stack with a layer of HfO₂, less this stack's.", "check_against_measurements": "This method missed its check: for six elements, differences between mean shifts were 0.32 V off, where 0.25 was allowed and predicting no change gives 0.44. That supports a large change's direction, and not its size. The other quantities are unchecked. Measured with Al alone, in other stacks: +40 mV for each 10¹⁴/cm² (Suarez-Segovia et al., IEEE Electron Device Letters), and +0.12 V for 0.56 nm of its oxide (Zheng et al., IEEE Transactions on Electron Devices, 2022). No measured shift was compared for Zr.", "limits": "There is no silicon channel, gate metal or fixed charge, and the layer was put at the interface by hand. The potentials have no explicit long-range electrostatics. PET-MAD's energies favour large dipoles more than r²SCAN's do, so it probably exaggerates differences between layers. The slab's free faces can set its gap. The melt's height is fixed by an assumed volume for each oxide, which the added thickness mostly repeats.", "note": "This is one small glass. Its step scatters from glass to glass by 0.6 to 1.2 V, depending on the layer, so only the mean of many is a prediction. A state's shares are as the DFT code divides it among the atoms, and another division would give other shares.", "zero_of_the_shifts": "The blank only adds HfO₂ to HfO₂, which should shift nothing, yet its vacuum step lies 0.26 ± 0.05 V from that of the stack with no layer, for an unknown cause. So the zero of these shifts is unsure by about that much, and those from the blank were mostly more negative than the measured ones. This layer's mean shift is negative from the blank and positive from the stack with no layer, so the calculation doesn't show which way it moves a threshold.", "threshold_shift_of_all_cells_V": {"mean": -0.049, "standard_error": 0.066, "cells": 128, "mean_from_the_stack_with_no_layer": 0.216}, "r2SCAN": {"vacuum_step_hafnia_less_silica_eV": -2.015, "slab_gap_eV": 4.232, "highest_filled_state_shares": {"O": 0.96, "Si": 0.01, "Hf": 0.01, "Zr": 0.02, "Al": 0.0}, "lowest_empty_state_shares": {"O": 0.39, "Si": 0.0, "Hf": 0.57, "Zr": 0.03, "Al": 0.0}, "threshold_shift_V": 0.522, "largest_force_left_eV_per_angstrom": 0.116, "dopants": {"Al": {"effective_coordination_number": 4.42, "oxygen_bond_angstrom": 1.825, "share_of_its_oxygens_on_Si": 0.22, "share_of_its_oxygens_on_Hf": 0.67}, "Zr": {"effective_coordination_number": 5.2, "oxygen_bond_angstrom": 2.074, "share_of_its_oxygens_on_Si": 0.35, "share_of_its_oxygens_on_Hf": 0.65}}, "Si_O_Si_bridges": 41, "oxygens_on_one_Si": 14, "O_O_bonds": 0}, "HSE06_on_that_structure": {"vacuum_step_hafnia_less_silica_eV": -2.177, "slab_gap_eV": 5.284}, "structure_from_the_learned_potentials": {"cell_angstrom": [10.5, 10.5, 29.0], "elements": "O Si Si O O Si Si O O Si O O Si O O O O O Si O O O O O O O O O Si O O Si O O O Si Si O O O Si O O O Si O O Si O O Si Si Si O Si O O O O Si O O Si Si Si O Si Si O O O O Hf Hf O Hf Hf O O O Hf Hf O O O O O O O O O O Hf O O O Hf Hf Hf O O O O O O Hf O Hf O O O O O O O O O Hf Hf Hf O O O Hf O O O Hf O O Hf Hf Hf O O Hf O O Hf O O Hf O Hf O O O O O O Zr O O O Zr O Al Zr O Al O Zr Zr Zr O O O", "tags": "10001011111010010011000010101010111011110000100001011100011010100010011012111211221212221212222112122111222112121122222121111112121121222211112211111111111111111111111", "positions_angstrom": [[10.099, 10.452, 10.031], [2.773, 7.508, 6.028], [5.548, 6.995, 6.832], [3.584, 1.217, 7.773], [6.4, 0.582, 13.228], [3.217, 6.475, 8.538], [10.077, 5.283, 10.586], [2.664, 1.805, 10.378], [3.359, 9.828, 9.812], [2.717, 9.487, 14.744], [8.387, 2.539, 9.014], [2.497, 7.604, 7.628], [4.864, 0.982, 13.548], [8.548, 8.969, 5.87], [0.393, 4.509, 6.607], [1.154, 6.998, 18.281], [6.854, 7.806, 7.344], [10.115, 5.268, 8.97], [3.622, 0.904, 9.38], [7.655, 5.212, 14.292], [9.142, 8.653, 8.44], [6.147, 5.694, 6.07], [2.276, 0.732, 5.641], [8.913, 0.657, 7.407], [2.969, 3.768, 12.521], [10.33, 0.14, 5.263], [8.48, 9.832, 12.163], [8.212, 4.478, 7.314], [8.748, 0.295, 10.878], [4.796, 1.503, 5.491], [9.629, 7.527, 14.635], [2.027, 4.667, 6.56], [3.146, 7.041, 10.04], [8.72, 1.857, 11.433], [5.093, 1.617, 9.589], [0.05, 9.358, 8.861], [5.383, 3.239, 9.424], [5.011, 5.99, 14.698], [7.002, 6.698, 16.368], [2.174, 8.397, 11.952], [6.69, 4.342, 6.771], [7.545, 0.778, 5.147], [4.416, 7.71, 5.876], [2.776, 3.269, 6.151], [7.791, 10.374, 13.599], [5.593, 3.934, 7.913], [2.401, 5.958, 5.592], [9.656, 5.201, 7.422], [9.346, 6.672, 6.811], [8.701, 4.519, 11.015], [8.824, 0.057, 5.875], [3.561, 2.82, 11.357], [2.505, 8.509, 10.379], [1.17, 9.44, 14.086], [1.202, 10.078, 5.968], [2.55, 5.073, 8.049], [4.798, 6.534, 8.192], [1.057, 8.435, 9.662], [4.148, 3.887, 10.246], [6.364, 1.635, 5.904], [6.566, 3.427, 10.501], [6.475, 1.238, 7.486], [8.13, 3.097, 10.532], [3.366, 1.736, 6.258], [7.773, 1.135, 8.469], [0.888, 9.844, 7.558], [6.442, 5.589, 15.276], [8.456, 7.984, 7.136], [6.737, 3.186, 5.659], [3.042, 7.975, 15.149], [7.553, 0.183, 9.755], [1.851, 8.677, 5.375], [4.679, 3.007, 19.841], [4.594, 2.198, 23.427], [9.68, 9.876, 20.017], [8.139, 3.234, 19.701], [1.153, 8.52, 19.718], [2.843, 1.05, 23.852], [0.792, 5.766, 13.548], [8.963, 0.8, 14.219], [2.841, 10.115, 22.324], [6.346, 10.114, 22.322], [1.113, 4.349, 18.357], [4.593, 3.451, 21.846], [2.645, 5.186, 16.272], [6.346, 8.741, 23.792], [9.844, 8.74, 23.804], [8.104, 8.703, 21.841], [6.148, 4.352, 16.351], [2.841, 6.302, 23.853], [6.296, 9.88, 20.128], [4.594, 0.726, 22.037], [9.841, 4.86, 22.328], [8.093, 5.979, 22.033], [6.344, 1.049, 23.85], [2.787, 2.472, 16.854], [8.126, 8.478, 19.66], [4.593, 7.448, 23.424], [9.558, 5.507, 14.753], [1.085, 8.702, 21.841], [8.096, 3.453, 21.844], [10.03, 2.05, 19.604], [7.759, 9.84, 18.077], [6.412, 2.013, 20.112], [1.092, 0.73, 22.035], [2.84, 4.862, 22.331], [4.592, 5.976, 22.038], [1.189, 3.067, 19.895], [6.319, 7.318, 19.408], [6.345, 3.49, 23.799], [1.121, 10.109, 18.411], [8.095, 0.729, 22.032], [4.396, 6.683, 17.506], [9.884, 7.332, 20.135], [1.092, 3.451, 21.848], [2.839, 8.742, 23.792], [6.343, 6.301, 23.851], [8.095, 2.196, 23.426], [6.343, 4.863, 22.328], [6.227, 5.653, 18.213], [4.594, 8.701, 21.841], [3.02, 7.288, 19.859], [4.284, 9.574, 18.014], [4.708, 2.895, 16.527], [9.799, 9.866, 16.422], [7.975, 1.796, 18.226], [9.873, 4.535, 20.236], [8.095, 7.448, 23.424], [0.013, 3.69, 14.694], [9.839, 3.488, 23.802], [9.914, 5.9, 18.628], [2.893, 0.452, 17.948], [1.09, 7.45, 23.425], [2.869, 4.514, 20.236], [9.84, 6.297, 23.853], [9.844, 10.11, 22.326], [9.843, 1.045, 23.853], [1.091, 5.977, 22.037], [4.588, 8.577, 19.668], [5.126, 1.565, 17.983], [2.845, 1.954, 19.521], [9.643, 0.517, 18.158], [2.843, 3.491, 23.803], [1.092, 2.196, 23.43], [0.675, 4.213, 11.076], [6.265, 4.557, 20.125], [2.887, 9.802, 20.22], [8.768, 7.471, 17.974], [4.549, 4.258, 18.271], [2.379, 10.5, 15.992], [1.092, 3.624, 12.897], [4.454, 1.777, 12.214], [0.186, 1.838, 16.787], [7.408, 9.22, 14.662], [8.45, 8.429, 16.133], [1.23, 1.755, 13.588], [3.755, 6.54, 15.77], [1.135, 3.691, 16.41], [10.112, 5.311, 16.603], [6.608, 0.704, 18.807], [3.89, 10.2, 13.846], [2.821, 5.763, 18.51], [0.294, 0.689, 14.969], [0.588, 7.634, 12.898], [10.148, 6.721, 11.346], [8.095, 4.788, 18.388], [4.872, 1.958, 14.85]]}, "structure_after_r2SCAN": {"cell_angstrom": [10.5, 10.5, 29.0], "elements": "O Si Si O O Si Si O O Si O O Si O O O O O Si O O O O O O O O O Si O O Si O O O Si Si O O O Si O O O Si O O Si O O Si Si Si O Si O O O O Si O O Si Si Si O Si Si O O O O Hf Hf O Hf Hf O O O Hf Hf O O O O O O O O O O Hf O O O Hf Hf Hf O O O O O O Hf O Hf O O O O O O O O O Hf Hf Hf O O O Hf O O O Hf O O Hf Hf Hf O O Hf O O Hf O O Hf O Hf O O O O O O Zr O O O Zr O Al Zr O Al O Zr Zr Zr O O O", "tags": "10001011111010010011000010101010111011110000100001011100011010100010011012111211221212221212222112122111222112121122222121111112121121222211112211111111111111111111111", "positions_angstrom": [[10.128, 10.483, 10.005], [2.773, 7.508, 6.028], [5.548, 6.995, 6.832], [3.584, 1.217, 7.773], [6.519, 0.58, 13.13], [3.217, 6.475, 8.538], [10.106, 5.339, 10.576], [2.723, 1.83, 10.416], [3.38, 9.855, 9.802], [2.835, 9.548, 14.691], [8.396, 2.532, 9.016], [2.497, 7.604, 7.628], [5.008, 1.013, 13.513], [8.548, 8.969, 5.87], [0.393, 4.509, 6.607], [1.359, 7.091, 18.272], [6.854, 7.806, 7.344], [10.115, 5.268, 8.97], [3.65, 0.935, 9.382], [7.84, 5.229, 14.228], [9.142, 8.653, 8.44], [6.147, 5.694, 6.07], [2.276, 0.732, 5.641], [8.913, 0.657, 7.407], [3.027, 3.784, 12.552], [10.33, 0.14, 5.263], [8.626, 9.832, 12.178], [8.212, 4.478, 7.314], [8.783, 0.298, 10.867], [4.796, 1.503, 5.491], [9.719, 7.634, 14.628], [2.027, 4.667, 6.56], [3.151, 7.058, 10.035], [8.722, 1.85, 11.43], [5.121, 1.653, 9.59], [0.05, 9.358, 8.861], [5.412, 3.276, 9.429], [5.21, 6.089, 14.648], [7.242, 6.736, 16.305], [2.204, 8.437, 11.942], [6.69, 4.342, 6.771], [7.545, 0.778, 5.147], [4.416, 7.71, 5.876], [2.776, 3.269, 6.151], [7.905, 10.414, 13.588], [5.593, 3.934, 7.913], [2.401, 5.958, 5.592], [9.656, 5.201, 7.422], [9.346, 6.672, 6.811], [8.808, 4.474, 11.061], [8.824, 0.057, 5.875], [3.629, 2.852, 11.374], [2.53, 8.534, 10.365], [1.28, 9.509, 14.07], [1.202, 10.078, 5.968], [2.55, 5.073, 8.049], [4.798, 6.534, 8.192], [1.067, 8.453, 9.675], [4.187, 3.926, 10.26], [6.364, 1.635, 5.904], [6.614, 3.496, 10.479], [6.475, 1.238, 7.486], [8.163, 3.104, 10.532], [3.366, 1.736, 6.258], [7.773, 1.135, 8.469], [0.888, 9.844, 7.558], [6.636, 5.65, 15.206], [8.456, 7.984, 7.136], [6.737, 3.186, 5.659], [3.203, 8.062, 15.132], [7.574, 0.175, 9.761], [1.851, 8.677, 5.375], [4.886, 3.101, 19.81], [4.8, 2.28, 23.404], [9.877, 9.974, 19.985], [8.348, 3.326, 19.676], [1.368, 8.608, 19.692], [3.049, 1.132, 23.828], [0.819, 5.893, 13.474], [9.051, 0.865, 14.216], [3.047, 10.198, 22.3], [6.552, 10.196, 22.299], [1.332, 4.445, 18.335], [4.8, 3.533, 21.822], [2.836, 5.286, 16.238], [6.552, 8.824, 23.769], [10.05, 8.822, 23.78], [8.311, 8.785, 21.817], [6.335, 4.427, 16.289], [3.048, 6.384, 23.829], [6.499, 9.979, 20.103], [4.8, 0.809, 22.013], [10.047, 4.943, 22.305], [8.299, 6.061, 22.009], [6.551, 1.131, 23.827], [3.001, 2.568, 16.777], [8.322, 8.572, 19.642], [4.799, 7.531, 23.4], [9.707, 5.613, 14.771], [1.292, 8.785, 21.817], [8.302, 3.535, 21.82], [10.25, 2.152, 19.561], [7.945, 9.936, 18.058], [6.617, 2.107, 20.094], [1.299, 0.812, 22.011], [3.046, 4.944, 22.307], [4.798, 6.058, 22.014], [1.405, 3.165, 19.87], [6.506, 7.421, 19.359], [6.551, 3.573, 23.775], [1.324, 10.2, 18.388], [8.302, 0.812, 22.008], [4.61, 6.76, 17.439], [10.084, 7.429, 20.118], [1.298, 3.534, 21.824], [3.045, 8.824, 23.768], [6.55, 6.383, 23.827], [8.302, 2.279, 23.402], [6.55, 4.945, 22.304], [6.434, 5.746, 18.17], [4.801, 8.783, 21.817], [3.252, 7.371, 19.81], [4.441, 9.683, 17.984], [4.927, 2.959, 16.48], [9.967, 9.959, 16.403], [8.183, 1.89, 18.21], [10.082, 4.628, 20.212], [8.301, 7.531, 23.4], [0.208, 3.81, 14.704], [10.045, 3.571, 23.778], [10.115, 6.002, 18.611], [3.064, 0.564, 17.852], [1.296, 7.532, 23.401], [3.081, 4.607, 20.206], [10.046, 6.379, 23.829], [10.05, 10.193, 22.302], [10.049, 1.128, 23.83], [1.297, 6.06, 22.013], [4.782, 8.692, 19.64], [5.341, 1.658, 17.95], [3.042, 2.056, 19.452], [9.852, 0.615, 18.129], [3.049, 3.574, 23.78], [1.299, 2.278, 23.406], [0.816, 4.382, 11.037], [6.464, 4.65, 20.093], [3.081, 9.878, 20.221], [8.937, 7.559, 17.964], [4.761, 4.344, 18.23], [2.518, 10.592, 15.925], [1.143, 3.698, 12.84], [4.576, 1.859, 12.223], [0.399, 1.923, 16.754], [7.501, 9.301, 14.688], [8.584, 8.544, 16.144], [1.225, 1.796, 13.442], [3.948, 6.63, 15.717], [1.331, 3.798, 16.39], [10.328, 5.423, 16.601], [6.815, 0.808, 18.782], [3.999, 10.258, 13.783], [3.036, 5.851, 18.464], [0.414, 0.762, 14.917], [0.552, 7.753, 12.817], [10.105, 6.797, 11.303], [8.299, 4.871, 18.362], [5.093, 1.945, 14.846]]}, "run_times": ["melt and quench of 2 cells with the learned potential PET-MAD, 64 runs (167 atoms): 2,811 to 7,148 s each on 4 vCPUs (AMD EPYC, Intel Xeon).", "r²SCAN relaxation, 128 runs (167 atoms): 130 to 963 s each on 16 vCPUs (AMD EPYC, Intel Xeon).", "HSE06 single point, 4 runs (167 atoms): 444 to 1,041 s each on 16 vCPUs (AMD EPYC, Intel Xeon)."]}